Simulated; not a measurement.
{"material": "amorphous Ti₇₄Nb₂₀Bi₆ oxide", "nominal_atomic_percent": {"Bi": 1.95, "Nb": 6.51, "O": 67.43, "Ti": 24.1}, "how_its_cells_were_made": "The learned potential PET-MAD-S 1.6 cooled 6 melts of about 99 atoms (starting temperature 2900 to 3200 K) at 64 to 71 K/ps, with its pressure corrected to DFT's, to 45% of their starting temperature, and then to 300 K in a few ps. VASP, in r²SCAN+rVV10 without spin, then relaxed each glass's atoms and volume at 0 K. Springs kept the hot anions from pairing. So fast a quench leaves more disorder than a real glass has, and the composition may really crystallise or unmix.", "cells": 6, "density": {"method": "The volume that VASP's r²SCAN+rVV10 gave after the learned potential's quench.", "known_error": "It was 4% from the measured density (root mean square) in 45 oxide glasses and dense films.", "g_per_cm3": 4.4}, "thermal_conductivity": {"method": "Calculated by the harmonic theory of Allen and Feldman, in r²SCAN+rVV10 without spin, by our plane-wave PAW DFT code. That relaxed each cell's atoms again at its volume, to 0.003 eV/Å, and found its force constants by perturbation theory, at 500 eV and Γ. They were interpolated to 4×4×4 wavevectors, with the long-ranged forces of the Born charges. A mode's diffusivity sums its couplings to the others by the heat flux, and we gave that sum's delta function a Gaussian's standard deviation of 1.1 to 1.2 meV, which is four spacings of the lower half of the modes. The modes have Bose–Einstein statistics, and the structure is frozen at every temperature. Anharmonicity, the long free paths of sound waves, any electrons' heat and a film's interfaces are left out.", "known_error": "It usually reads low, and it failed its check on films. For about 55 bulk oxide glasses at room temperature, it gave a median 0.8 of the measured value, and 0.65 to 1.1 for eight in ten. About a quarter of those were measured as diffusivities, which we multiplied by our own heat capacities. For 19 oxide and nitride films the median was 0.8 too, but that range was 0.5 to 1.6, and it predicted the changes between one laboratory's films no better than assuming none. In–Zn and In–Ga–Zn oxides read 0.45 to 0.75, and no oxide of Hf or Zr could be checked. Other temperatures are nearly unchecked, and the cold values can be much lower still, as Si₃N₄'s was at 100 K.", "numerical_tests": "In tests on three to fourteen oxide cells each, other k-points, a higher cutoff or HSE06 moved the value at 300 K by under 2%. Twice the atoms moved Al₂O₃'s by 2%, and SiO₂'s by −1 ± 8%. VASP's force constants, with our own sum, agreed within 3% in two cells.", "at_300_k_w_per_m_k": 1.03, "its_standard_error_over_the_cells": 0.03, "by_cell_at_300_k_w_per_m_k": {"1": 1.03, "2": 1.05, "3": 0.988, "4": 0.927, "5": 1.07, "6": 1.1}, "thermal_diffusivity_at_300_k_mm2_per_s": 0.414, "by_temperature_w_per_m_k": {"100 K": 0.458, "150 K": 0.674, "200 K": 0.831, "250 K": 0.945, "300 K": 1.03, "400 K": 1.13, "500 K": 1.19, "600 K": 1.23}}, "minimum_thermal_conductivity": {"method": "Cahill and Pohl's formula, for comparison, with the speeds of sound from Voigt's averages of VASP's r²SCAN+rVV10 elastic constants. For those a learned potential proposed how the ions follow a strain.", "known_error": "For about 75 oxides and nitrides, the value at 300 K was a median 1.0 times the measured one, and 0.7 to 1.6 for eight in ten. Such cells' Young's moduli average about a fifth under the measured ones, so the speeds are probably a tenth low.", "longitudinal_and_transverse_speeds_km_per_s": [5.84, 3.09], "at_300_k_w_per_m_k": 1.1, "at_high_temperature_w_per_m_k": 1.3}, "thermodynamics": {"method": "Our harmonic sums over the same r²SCAN+rVV10 modes of our DFT code, at constant volume.", "known_error": "They weren't checked against measurements. They leave out anharmonicity, expansion, the glass transition and the configurational entropy.", "heat_capacity_j_per_g_k": {"100 K": 0.212, "150 K": 0.336, "200 K": 0.435, "250 K": 0.509, "300 K": 0.564, "400 K": 0.635, "500 K": 0.676, "600 K": 0.701}, "vibrational_entropy_at_300_k_j_per_k_and_mole_of_atoms": 18.0, "zero_point_energy_mev_per_atom": 72.9}, "vibrations": {"method": "Our sums over the same harmonic r²SCAN+rVV10 modes and Allen–Feldman diffusivities of our DFT code, with the cells pooled. A participation ratio is 1 where all atoms share a mode's energy equally.", "known_error": "They weren't checked against measurements. In four cells of various glasses, VASP's wavenumbers agreed within about 5 cm⁻¹ (root mean square). So small a cell describes the lowest band poorly, and overstates a localised mode's participation ratio.", "columns": ["per cent of the modes", "their mean diffusivity in mm²/s", "per cent of the conductivity at 300 K", "their mean participation ratio at Γ", "per cent of the infrared intensity at Γ, by the Born charges of every cell"], "by_wavenumber_per_cm": {"0 to 50": [1.2, 1.061, 4.1, 0.14, 0.1], "50 to 100": [5.3, 0.554, 9.5, 0.21, 0.8], "100 to 150": [7.4, 0.508, 12.0, 0.4, 1.7], "150 to 200": [8.5, 0.468, 12.3, 0.45, 3.6], "200 to 250": [9.2, 0.444, 12.2, 0.46, 5.5], "250 to 300": [8.9, 0.423, 10.8, 0.47, 8.7], "300 to 350": [8.0, 0.391, 8.4, 0.46, 9.6], "350 to 400": [7.5, 0.361, 6.8, 0.44, 10.6], "400 to 450": [7.3, 0.328, 5.7, 0.43, 10.2], "450 to 500": [7.0, 0.308, 4.7, 0.4, 11.0], "500 to 550": [6.0, 0.298, 3.6, 0.37, 9.9], "550 to 600": [5.2, 0.299, 2.8, 0.33, 6.8], "600 to 650": [4.6, 0.285, 2.1, 0.32, 8.5], "650 to 700": [3.2, 0.256, 1.2, 0.29, 4.0], "700 to 750": [2.1, 0.332, 0.9, 0.27, 2.3], "750 to 800": [2.4, 0.385, 1.1, 0.28, 2.3], "800 to 850": [2.5, 0.362, 0.9, 0.24, 2.1], "850 to 900": [2.1, 0.328, 0.6, 0.17, 1.6], "900 to 950": [1.4, 0.23, 0.2, 0.11, 0.8], "950 to 1000": [0.2, 0.063, 0.0, 0.06, 0.1]}}, "dielectric_response": {"method": "Perturbation theory in r²SCAN+rVV10 by our DFT code, on a shifted 2×2×2 mesh, with the ions' part from the harmonic modes at Γ. One soft mode can dominate that part in a cell, so these are medians over every cell.", "known_error": "These weren't themselves checked against measurements. In 356 oxide cells both constants were a median 2% above those of a method in VASP, whose static constant erred by about 25% against measured oxides. That one was 1.6 to 1.8 times too high for five of nine films with much La or Zr, and only 0.4 to 0.6 of the four highest measured constants, those of Nb₂O₅, SrTa₂O₆, LaLuO₃ and a bismuth borate.", "electronic_dielectric_constant": 5.41, "static_dielectric_constant": 29.8, "mean_born_charges_e": {"Bi": 4.71, "Nb": 6.17, "O": -2.67, "Ti": 5.36}}, "run_times": ["r²SCAN+rVV10 relaxation, perturbation theory with a field and Allen–Feldman sums in our DFT code, 6 runs (98 to 101 atoms): 479 to 685 s each on 16 vCPUs (AMD EPYC)."]}